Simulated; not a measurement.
{"formula": "La4IrSn", "space_group": "C2/c", "property": "relaxed structure and formation energy", "method": {"name": "r²SCAN", "program": "dft", "known_error": "On alloys and other crystals with few anions or none in our tests, it missed measured formation enthalpies by 0.05 eV per atom and volumes by 1.5% on average. Its competing phases and elements may have used any of our builds. Put on one zero, their energies agreed within 0.13 meV per atom in nine of ten, but about one magnetic run in fifty ended in another state."}, "notes": ["The values with spin–orbit coupling rest on a further run, with no atom moved. All the others leave it out.", "The hull is built from a list of measured and predicted phases of these elements, in the same method. Most of those were relaxed by a learned potential and then loosely by DFT, which in a few left the potential's cell as it was.", "In our tests the cohesive energies of 22 transition metals missed by 0.4 eV per atom on average, and a compound carries its elements' errors in proportion.", "The states at the Fermi level are averaged over about 0.1 eV.", "A label such as La1 counts that element's sites, in the structure's order.", "The formation energy is relative to double hcp La, fcc Ir and grey Sn.", "Our list of phases has no other structure of this formula, so none was compared.", "r²SCAN puts grey tin, the reference for Sn, about 0.1 eV per atom too far below white tin, the metal (against the real difference in Mehl et al., arXiv:2010.07168). So a metal's formation energy can be about 0.1 eV too high for each Sn atom, as our fit to measured intermetallics also finds, with a wide scatter. That changes its energy above the hull only where elemental Sn is a competing phase."], "structure": {"cell": {"a": 16.223, "b": 5.96, "c": 8.246, "beta": 105.62}, "sites": [["La", "8f", 0.0774, 0.1509, 0.9373], ["La", "8f", 0.1795, 0.3703, 0.638], ["Ir", "4c", 0.25, 0.25, 0], ["Sn", "4e", 0, 0.353, 0.25]], "relaxed_in": "r²SCAN", "before_relaxation": {"source": "a calculated one from the Alexandria database", "space_group": "C2/c", "cell": {"a": 16.298, "b": 6.011, "c": 8.169, "beta": 106.13}, "sites": [["La", "8f", 0.0764, 0.1475, 0.9392], ["La", "8f", 0.1799, 0.3718, 0.638], ["Ir", "4c", 0.25, 0.25, 0], ["Sn", "4e", 0, 0.3583, 0.25]]}}, "values": {"formation_energy_eV_per_atom": -0.65, "energy_above_hull_meV_per_atom": 95, "cohesive_energy_eV_per_atom": 5.0, "band_gap_eV": 0.0, "states_at_fermi_level_per_eV_per_atom": 0.84, "unenhanced_sommerfeld_coefficient_mJ_per_K2_per_mol_of_atoms": 1.97, "density_g_per_cm3": 7.5, "volume_Å3_per_atom": 31.99, "magnetic_order": "none", "formation_energy_with_spin_orbit_eV_per_atom": -0.643, "band_gap_with_spin_orbit_eV": 0.0, "states_at_fermi_level_with_spin_orbit_per_eV_per_atom": 0.85, "dimensions_of_bonding": 3, "is_polar": false, "nearest_neighbours_Å": {"La–Ir": 2.77, "La–Sn": 3.38}, "neighbours": {"La1": "1 Ir at 2.77 Å, 3 Sn (1 at 3.38, 1 at 3.41 and 1 at 3.46 Å) and 5 La at 3.42 to 3.70 Å", "La2": "2 Ir at 2.90 and 2.98 Å (120° apart), 6 La at 3.49 to 3.91 Å and 2 Sn at 3.67 and 3.70 Å", "Ir": "6 La (2 at 2.77, 2 at 2.90 and 2 at 2.98 Å) [octahedron, angles 76 to 104°]", "Sn": "10 La at 3.38 to 3.70 Å"}, "lowest_mixture_of_other_formulas": [{"formula": "La5IrSn2", "space_group": "Pbam", "share_of_atoms": 0.667, "formation_energy_eV_per_atom": -0.85, "structure_is_from": "Alexandria"}, {"formula": "La3Ir", "space_group": "Pnma", "share_of_atoms": 0.333, "formation_energy_eV_per_atom": -0.535, "structure_is_from": "the Materials Project"}], "energy_above_that_mixture_meV_per_atom": 95}, "notes_on_the_results": {"notes": ["DFT reaches this structure both by itself and after a learned potential has taken the relaxation's first steps. No distortion of lower symmetry was looked for, except any that an order of spins or orbitals brings, so the crystal may be unstable against one.", "No lower state came from starting with parallel or opposed spins."]}, "run_times": {"relaxation_and_ground_state": ["The learned potential PET-MAD, first guess at the structure, which DFT may not use (12 atoms): 14 s on 4 vCPUs (Intel Xeon).", "r²SCAN single point, 3 runs (12 atoms): from 36 s (100 k-points, light settings) to 97 s (30 k-points, spin-polarised) on 4 vCPUs (Intel Xeon), summing to 3.6 min.", "r²SCAN single point, 16 runs (12 atoms): from 12 s to 54 s (both of those: 100 k-points, spin-polarised, light settings) on 16 vCPUs, summing to 7.7 min.", "r²SCAN relaxation, 2 runs (12 atoms): 21 s (48 k-points, 5 steps) and 42 s (96 k-points, 8 steps) on 16 vCPUs (Intel Xeon).", "r²SCAN single point with band energies (12 atoms, 135 k-points, bands at 196 k-points): 42 s on 16 vCPUs (Intel Xeon).", "r²SCAN single point with density of states (12 atoms, 50 k-points, 400-point k-mesh for the density of states): 24 s on 16 vCPUs (Intel Xeon).", "r²SCAN+SOC single point with density of states (12 atoms, 50 k-points, 400-point k-mesh for the density of states): 1.7 min on 16 vCPUs (Intel Xeon).", "Together these used 3.4 vCPU-hours."]}}